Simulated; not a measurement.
{"formula": "Rh6Zn5Si", "space_group": "Immm", "property": "electric field gradients and quadrupole couplings", "method": {"name": "r²SCAN", "program": "dft", "known_error": "In our tests on 74 crystals, 83 quadrupole couplings of various elements lay typically 10% from the measured ones, and within 25% four times in five, though small ones can be far off."}, "notes": ["The gradients are for atoms at rest. Vzz is the tensor's principal value of largest size. A coupling is the size of eQVzz/h, for the isotope's tabulated quadrupole moment Q (Stone, IAEA, INDC(NDS)-0833, 2021). A site's number counts its element's sites in the structure's order."], "caution": "Some of these results are doubtful; see the notes after them.", "structure": {"cell": {"a": 4.191, "b": 5.974, "c": 12.57}, "sites": [["Rh", "4g", 0, 0.2652, 0], ["Rh", "8l", 0, 0.2418, 0.3397], ["Zn", "2b", 0, 0.5, 0.5], ["Zn", "4i", 0, 0, 0.1657], ["Zn", "4j", 0.5, 0, 0.3244], ["Si", "2c", 0.5, 0.5, 0]], "relaxed_in": "r²SCAN", "starting_structure": "a guess, made by putting other elements into another crystal's structure, and relaxing or resizing it with learned potentials"}, "values": {"sites": {"Rh1": {"Vzz_1e21_V_per_m2": -2.15, "asymmetry": 0.44}, "Rh2": {"Vzz_1e21_V_per_m2": 2.01, "asymmetry": 0.35}, "Zn1": {"Vzz_1e21_V_per_m2": -2.24, "asymmetry": 0.07, "Vzz_axis": "along c", "isotope": "67Zn", "quadrupole_coupling_size_MHz": 6.61, "highest_NQR_line_MHz": 1.98}, "Zn2": {"Vzz_1e21_V_per_m2": -0.29, "asymmetry": 0.37, "Vzz_axis": "along a", "isotope": "67Zn", "quadrupole_coupling_size_MHz": 0.864, "highest_NQR_line_MHz": 0.253}, "Zn3": {"Vzz_1e21_V_per_m2": 1.22, "asymmetry": 0.26, "Vzz_axis": "along c", "isotope": "67Zn", "quadrupole_coupling_size_MHz": 3.59, "highest_NQR_line_MHz": 1.06}, "Si": {"Vzz_1e21_V_per_m2": 0.61, "asymmetry": 0.98}}}, "ground_state": {"method": "r²SCAN", "program": "dft", "energy_above_hull_meV_per_atom": 0, "magnetic_order": "none"}, "notes_on_the_results": {"notes": ["At Zn2, a coarser mesh of k-points changes the gradient by 21%.", "At Zn3, a coarser mesh of k-points changes the gradient by 6%.", "At Rh1, Rh2 and Si, a coarser mesh of k-points may change the gradient by up to a quarter, or by 0.04 × 10²¹ V/m² where it is small.", "Where the asymmetry is near 1, Vzz's sign and axis say little."]}, "run_times": {"this_property": ["r²SCAN single point with electric field gradients (12 atoms, 1,125 k-points): 13 s on 16 vCPUs (AMD EPYC).", "r²SCAN single point with electric field gradients (12 atoms, 540 k-points): 32 s on 4 vCPUs (AMD EPYC).", "Together these used 5.6 vCPU-minutes."]}}